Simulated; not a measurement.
{"formula": "Ni2ZnGa", "space_group": "Fm-3m", "property": "plasma frequency and Fermi velocity", "method": {"name": "r²SCAN", "program": "The DFT code and BoltzTraP2 26.3.1", "known_error": "In our tests on 28 metals, its plasma frequencies missed the measured ones by 13% in the median and were mostly too high, most of all in the magnets Fe and FeSn, at 1.7 and 2.6 times the measured."}, "notes": ["BoltzTraP2 interpolated the bands from 145 irreducible k-points. The sums over the Fermi surface are at 300 K, without spin–orbit coupling. The plasma frequency is Drude's, unscreened. All electrons are taken to have one mean free path λ, which isn't calculated. Correlations that make electrons heavier are left out."], "values": {"plasma_frequency_eV": 7.02, "rms_fermi_velocity_1e5_m_per_s": 6.62, "resistivity_times_mean_free_path_1e-16_ohm_m2": 6.8}, "structure": {"cell": {"a": 5.725}, "sites": [["Ni", "8c", 0.25, 0.25, 0.25], ["Zn", "4a", 0, 0, 0], ["Ga", "4b", 0.5, 0.5, 0.5]], "relaxed_in": "r²SCAN", "starting_structure": "a calculated one from the Open Quantum Materials Database"}, "ground_state": {"method": "r²SCAN", "program": "dft", "energy_above_hull_meV_per_atom": 3, "magnetic_order": "none"}, "notes_on_the_results": {"notes": ["On their own k-mesh, these sums have 0.50 states per eV and atom at the Fermi level."]}, "run_times": {"this_property": ["r²SCAN single point with band energies, 3 runs (4 atoms, 1,024 k-points): from 7 s (bands at 72 k-points) to 9 s (bands at 320 k-points) on 4 vCPUs (AMD EPYC), summing to 23 s.", "BoltzTraP2, band interpolation and Boltzmann transport, 2 runs (4 atoms, 3 bands): 8 s (72 irreducible k-points) and 9 s (145 irreducible k-points) on 4 vCPUs (AMD EPYC).", "Together these used 2.7 vCPU-minutes."]}}